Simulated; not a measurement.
{"title": "H₂O replacing SH on (*N)₂(*NH)Si(SH), on β-Si₃N₄(0001) with 6.0 NH₂ and 6.0 NH per nm²", "sort": "exchange of an end group", "process": "chemical etching, by neutral molecules or atoms in a vacuum, with no ions, light or solvent", "equation": "(*N)₂(*NH)Si(SH) + H₂O(g) → (*N)₂(*NH)Si(OH) + H₂S(g)", "notation": "A star marks an atom that is bound to the rest of the solid, a dot a dangling bond, and (g) one molecule or atom in the gas.", "surface": "β-Si₃N₄(0001) with 6.0 NH₂ and 6.0 NH per nm². On the reacting Si atom, SH took the place of NH₂.", "molecules": ["H₂O, water"], "series": [{"series": "A molecule breaks one of a surface atom's bonds (the proton's relay: none; the surface: β-Si₃N₄(0001) with 6.0 NH₂ and 6.0 NH per nm²; the site: 1; the bond: to SH; the atom's end groups: (SH); the atom's bonds to the solid: 3)", "what_changes": "the etchant", "here": "H₂O"}, {"series": "A molecule breaks one of a surface atom's bonds (the etchant: H₂O; the proton's relay: none; the surface: β-Si₃N₄(0001) with 6.0 NH₂ and 6.0 NH per nm²; the site: 1; the atom's bonds to the solid: 3; the kind of bond: an end group's)", "what_changes": "the atom's end groups", "here": "(SH), bond to SH"}, {"series": "A molecule breaks one of a surface atom's bonds (the etchant: H₂O; the proton's relay: none; the atom's end groups: (SH); the atom's bonds to the solid: 3; the kind of bond: an end group's)", "what_changes": "the surface and its site", "here": "β-Si₃N₄(0001) with 6.0 NH₂ and 6.0 NH per nm²; site 1; (*N)₂(*NH)Si(SH); bond to SH"}], "method": {"slab": "The slab was cut from the bulk crystal, with five atomic planes. Its lowest layers are held at the bulk's places, and their cut bonds are capped with H. Its top was annealed with the learned potential PET-MAD-S 1.6, and r²SCAN+rVV10 then chose among several forms. For this record DFT relaxed all but the 60 held atoms of the slab's 158 (Si₄₅N₆₈H₄₄S), in a periodic cell of 13.16 by 13.16 Å at 120° (1.50 nm²) that is 25 Å high. The cell's sides and the held atoms' places were set beforehand, with our DFT code, another plane-wave PAW code.", "dft": "Plane-wave PAW DFT in VASP 6.6.1, with a cutoff of 500 eV, the Γ point alone, Gaussian smearing of 0.01 eV and a dipole correction. Each gas is one molecule in a box, at the same cutoff. The PAW datasets are VASP's H_GW, N_GW_new, O_GW_new, S_h and Si, whose projectors are applied in real space on slabs. Structures were converged on r²SCAN+rVV10's own forces, to 0.03 eV/Å unless a doubt says otherwise, by our optimiser, in which a learned potential only chooses the next point. Each energy is then a single point from a fresh start, with its total moment held at a whole number. Where a closed shell on a slab had orbitals that polarise easily, or a narrow gap, a start with opposed moments was tried too, and a triplet if that won, if the gap was narrow or, in r²SCAN+rVV10, if one atom had filled and empty levels close together. A molecule with a small gap was tried at other total moments. Other methods began from r²SCAN+rVV10's moments, and on a slab kept an open shell's total. The lowest state is given, and that search can miss a lower one. The values in HSE06-D3(BJ), rev-vdW-DF2 and RPBE are such single points on r²SCAN+rVV10's structures, and not those methods' own minima or saddles. RPBE has no dispersion term, so can put a state that dispersion binds, as it does a large adsorbed molecule, far too high. Short launches in RPBE start each run, seed its spins, and print the charges of r²SCAN+rVV10's orbitals, which they then hold still. Their energies and forces, of which VASP can warn, aren't used. HSE06's exact exchange is on VASP's coarser grid (PRECFOCK = Fast), which by an estimate puts about 1% of such cases off by 0.02 to 0.05 eV, or over 10% of a small value.", "search": "Paths were searched with the potential PET-MAD (PET-MAD-S 1.6, learned from r²SCAN without spin), with D3(BJ) added. From 1 choice of reacting atoms it relaxed 166 poses with the bonds half made, tried to climb from 16 of them to saddles, and drove the bonds from 16 other starts, and found 23 paths, repeats included. 5 of the lowest paths were then tried in DFT. The record gives one that runs downhill from the gas if there is one, and otherwise the lowest, preferring those without side reactions. Each saddle has a negative curvature in DFT, and was followed down on both sides. A lower path, or another reaction altogether, may exist. Any barrier between the gas and the path's start wasn't searched for in DFT. Beside those counts, a second search from 28 new starts, with another learned potential, offered DFT two further paths. The lowest product was also sought by a second search, from new starts.", "clusters": "A value “on a cluster” is the slab's in HSE06-D3(BJ), plus the named method's less HSE06-D3(BJ)'s on H9N3OSSi, which is cut from each structure around the reacting atoms, with H on its 5 cut bonds. A gas is its own cluster. Those runs are PySCF's, all-electron and scalar-relativistic (X2C), with density fitting and no counterpoise correction. The functionals are in x2c-TZVPPall with added diffuse functions, and the VV10 and rVV10 terms are evaluated on densities that were converged without them. CCSD(T) is on restricted Hartree–Fock orbitals in x2c-TZVPPall, with a frozen core, and without the empty natural orbitals that MP2 and HSE06 hardly fill. MP2 adds those orbitals and the step to x2c-QZVPPall with diffuse functions, without extrapolating. Whatever the cluster leaves out, such as most of a molecule's binding by dispersion, stays the hybrid's. As a test of the cut, the change from r²SCAN+rVV10 to HSE06-D3(BJ) in the barrier differs by 0.02 eV between cluster and slab, or 1% of that value. In six steps of deposition, ωB97M-V's values on a cluster lay a mean 0.07 eV (6%) from its values on the whole slab in our DFT code, mostly binding more, and 0.19 eV (25%) for one adsorption.", "zero_point_terms": "They are harmonic, from the vibrations of 10 atoms at and around the reacting bonds, with all the others held. DFT's are from central differences of 0.03 Å, which soften the turning of an X–H, so that a free H₂'s or HF's reads up to about 200i cm⁻¹. "}, "known_errors": ["Where 17 saddles from the same search were set against experiments, mostly for small molecules on silicon and metals, r²SCAN+rVV10's energy from the gas was off by 0.38 eV on average (70% of their mean size), and too low in 16. Against seven measured activation energies of eliminations from silanes, halodisilanes and germanes in the gas, r²SCAN+rVV10 with zero-point terms was off by 0.18 eV on average (8%), and missed our mark on the changes between like reactions (0.28 eV off, or about 100% of their mean size). On those molecules ωB97M-V (7%) and CCSD(T) (5%) met our marks. The highest step of one atom's removal didn't predict the measured activation energies of eight whole etches of Si and SiO₂, and missed our mark. Three of those, all by halogens or their atoms, had a stage for which no path to a stable product was found, and the other five were off by 0.8 eV on average (about 80%). These checks, and any counts of repeated searches, are from calculations in our DFT code, another code. The quickest 26 of 28 steps that were searched afresh in both codes had the same sort of outcome, though in one a search found only a part of the path. Their r²SCAN+rVV10 barriers and other energies differed by a mean 0.018 eV (under 2%), and by at most 0.05 eV but for two reaction energies (0.13 and 0.28 eV), whose searches probably found different products. The other 2 weren't compared.", "In a random 44 steps with a whole barrier, a harder search from another seed moved that by a mean 0.04 eV (3%), and lowered no highest saddle by over 0.05 eV, but in two it found only a barrier 0.3 or 0.5 eV (5 or 48%) higher. Of eight with a partial or stray path, it lowered one by 1.05 eV (75% of those barriers' mean). Of 11 with no barrier, it gave a saddle in one. ", "Energies are electronic ones, extrapolated to no smearing, with no zero-point, thermal or entropy terms and no spin–orbit coupling. They hold for this slab and coverage, and the slab's size wasn't varied for this case."], "doubts": ["The crystal's own narrow channels run straight through the slab, to its held back.", "Some of these results are doubtful; see the notes after them."], "reacting_bonds": {"mechanism_searched": "The reacting Si atom gains OH, and the S atom from which it parts gains H.", "site_and_mechanism": "directly", "bonds_to_form": ["Si85–O159", "S157–H160"], "bonds_to_break": ["O159–H160", "Si85–S157"]}, "outcome": "One saddle was found on the path.", "values": [{"quantity": "barrier"}, {"quantity": "saddle's energy from the gas"}, {"quantity": "reverse barrier"}, {"quantity": "adsorption energy"}, {"quantity": "reaction energy", "definition": "The energy of the products apart less that of the reactants apart. It's negative where the step releases energy. The surface after was relaxed from this path's end, and may not be in its lowest form.", "eV": {"r²SCAN+rVV10": -0.67, "CCSD(T) on a cluster": -0.63, "HSE06-D3(BJ)": -0.5, "rev-vdW-DF2": -0.6, "RPBE": -0.71, "ωB97M-V on a cluster": -0.61}, "agreement": "The slab's 3 methods with dispersion agree on the sign, and span 0.17 eV, or 25% of r²SCAN+rVV10's value. RPBE, without dispersion, has the same sign as r²SCAN+rVV10.", "zero_point_term_to_add_eV": {"r²SCAN+rVV10": -0.03}}, {"quantity": "reaction energy before anything leaves", "definition": "The energy of the path's end less that of the reactants apart.", "eV": {"r²SCAN+rVV10": -1.03, "CCSD(T) on a cluster": -1.0, "HSE06-D3(BJ)": -0.9, "rev-vdW-DF2": -0.93, "RPBE": -0.71, "ωB97M-V on a cluster": -0.98}, "agreement": "The slab's 3 methods with dispersion agree on the sign, and span 0.13 eV, or 13% of r²SCAN+rVV10's value. RPBE, without dispersion, has the same sign as r²SCAN+rVV10.", "zero_point_term_to_add_eV": {"r²SCAN+rVV10": 0.02}}, {"quantity": "desorption energy of what leaves", "definition": "The energy of the products apart less that of the path's end. It includes the surface's relaxation afterwards, and no barrier to it was searched for.", "eV": {"r²SCAN+rVV10": 0.36, "CCSD(T) on a cluster": 0.37, "HSE06-D3(BJ)": 0.39, "rev-vdW-DF2": 0.33, "RPBE": 0.0, "ωB97M-V on a cluster": 0.37}, "agreement": "The slab's 3 methods with dispersion agree on the sign, and span 0.06 eV, or 17% of r²SCAN+rVV10's value.", "zero_point_term_to_add_eV": {"r²SCAN+rVV10": -0.05}}], "notes": ["A separate search over sites and conformers found no product of this equation alone that lies more than 0.05 eV below this path's."], "states": {"about": "All of these are r²SCAN+rVV10's, unless a key names another method. An atom's number is its place in the cell, and a bonded neighbour is any atom within about 1.3 times the sum of the covalent radii, which at a saddle can be a mere contact. Energies count from the surface before the step, with any arriving gas far away. An imaginary wavenumber is from DFT's curvature along a direction that the optimiser's model gave, so its size is roughly a lower limit. Stiff vibrations are the harmonic ones above 1300 cm⁻¹, of the atoms around the reacting bonds alone. A slab's gap and edges are those of the whole thin slab at its k-points, surface states and underside included, so they aren't the material's own. Where a molecule has no bound empty level, its LUMO is a state of its box. The dipole is the whole cell's, and is positive where its positive end is on top. Bader's charges are from VASP's smooth valence density, in basins that critic2 found, and in tests lay up to 0.23 e from those of our DFT code (about 6% of Si's, and 10% of H's). ", "in_order": [{"state": "the surface before the step", "is": "a minimum", "lengths_Å": {"Si85–S157": 2.16}, "stiff_vibrations_per_cm": [2632, 3404], "bonded_neighbours_Å": {"Si85": "N99 1.70, N94 1.72, N79 1.73, S157 2.16", "S157": "H158 1.34, Si85 2.16"}, "bader_charges_e": {"Si85": 3.0, "S157": -0.72}, "gap_eV": {"r²SCAN+rVV10": 3.91, "HSE06-D3(BJ)": 4.36}, "band_edges_from_the_vacuum_eV": {"r²SCAN+rVV10": {"highest_filled": -4.55, "lowest_empty": -0.64}, "HSE06-D3(BJ)": {"highest_filled": -5.16, "lowest_empty": -0.8}}, "dipole_e_Å": 0.5}, {"state": "the arriving gas", "is": "a molecule of H₂O", "lengths_Å": {"O159–H160": 0.96}, "stiff_vibrations_per_cm": [1629, 3778, 3882], "bonded_neighbours_Å": {"O159": "H160 0.96, H161 0.96", "H160": "O159 0.96"}, "bader_charges_e": {"O159": -1.25, "H160": 0.62}, "homo_lumo_gap_eV": {"r²SCAN+rVV10": 7.19, "HSE06-D3(BJ)": 7.95}}, {"state": "the adsorbed complex", "is": "a minimum off the path, the lowest that was found with the gas whole, which may lie at another site", "lengths_Å": {"O159–H160": 0.97, "H160–S157": 2.31, "O159–H151": 2.13}, "stiff_vibrations_per_cm": [1632, 2642, 3366, 3553, 3839], "bonded_neighbours_Å": {"H151": "N148 1.02", "S157": "H158 1.34, Si85 2.18", "O159": "H161 0.96, H160 0.97", "H160": "O159 0.97"}, "bader_charges_e": {"H151": 0.47, "S157": -0.7, "O159": -1.31, "H160": 0.65, "sum over the atoms from the gas": -0.02}, "gap_eV": {"r²SCAN+rVV10": 3.79, "HSE06-D3(BJ)": 4.23}, "dipole_e_Å": 0.68}, {"state": "the path's start", "is": "a minimum", "energy_eV": 0.8, "lengths_Å": {"Si85–O159": 2.02, "S157–H160": 2.88, "O159–H160": 1.01, "Si85–S157": 2.22}}, {"state": "the saddle", "is": "a saddle", "energy_eV": 1.36, "lengths_Å": {"Si85–O159": 1.86, "S157–H160": 2.2, "O159–H160": 0.97, "Si85–S157": 2.69}, "angles_deg": {"H160–O159–Si85": 113, "S157–Si85–O159": 72, "O159–H160–S157": 116, "Si85–S157–H160": 58}, "stiff_vibrations_per_cm": [1611, 2145, 2635, 3387, 3541], "bonded_neighbours_Å": {"Si85": "N99 1.72, N79 1.75, N94 1.77, O159 1.86, S157 2.69", "S157": "H158 1.35, Si85 2.69", "O159": "H160 0.97, H161 1.06, Si85 1.86", "H160": "O159 0.97"}, "bader_charges_e": {"Si85": 2.99, "S157": -0.56, "O159": -1.43, "H160": 0.65}, "gap_eV": {"r²SCAN+rVV10": 3.74, "HSE06-D3(BJ)": 4.24}, "dipole_e_Å": 0.47}, {"state": "the path's end", "is": "a minimum", "energy_eV": -1.03, "lengths_Å": {"Si85–O159": 1.65, "S157–H160": 1.35, "O159–H160": 2.06, "Si85–S157": 4.9}, "stiff_vibrations_per_cm": [2578, 2614, 3315, 3395], "bonded_neighbours_Å": {"Si85": "O159 1.65, N99 1.70, N94 1.72, N79 1.73", "S157": "H158 1.35, H160 1.35", "O159": "H161 0.99, Si85 1.65", "H160": "S157 1.35"}, "bader_charges_e": {"Si85": 3.13, "S157": -0.01, "O159": -1.51, "H160": 0.02}, "gap_eV": {"r²SCAN+rVV10": 4.01, "HSE06-D3(BJ)": 4.5}, "dipole_e_Å": 0.26}, {"state": "the surface after the step", "is": "a minimum", "lengths_Å": {"Si85–O159": 1.64}, "stiff_vibrations_per_cm": [3391, 3429], "bonded_neighbours_Å": {"Si85": "O159 1.64, N99 1.71, N94 1.72, N79 1.74", "O159": "H161 0.98, Si85 1.64"}, "bader_charges_e": {"Si85": 3.13, "O159": -1.5}, "gap_eV": {"r²SCAN+rVV10": 3.9, "HSE06-D3(BJ)": 4.39}, "band_edges_from_the_vacuum_eV": {"r²SCAN+rVV10": {"highest_filled": -4.48, "lowest_empty": -0.58}, "HSE06-D3(BJ)": {"highest_filled": -5.08, "lowest_empty": -0.69}}, "dipole_e_Å": 0.55}, {"state": "the leaving gas", "is": "a molecule of H₂S", "lengths_Å": {"S157–H160": 1.34}, "stiff_vibrations_per_cm": [2690, 2704], "bonded_neighbours_Å": {"S157": "H160 1.34, H158 1.34", "H160": "S157 1.34"}, "bader_charges_e": {"S157": 0.12, "H160": -0.07}, "homo_lumo_gap_eV": {"r²SCAN+rVV10": 6.17, "HSE06-D3(BJ)": 6.46}}]}, "structures": {"about": "Positions in Å of the reacting groups and the atoms that hold them, with the vacuum along +z. The minima and saddles are r²SCAN+rVV10's. The slab is periodic in its plane, so two bonded atoms may be printed a cell apart.", "the path's start": "N79 1.92 1.36 11.61; Si85 1.37 2.13 13.12; N94 2.15 3.75 13.13; N99 -0.26 2.66 12.96; S157 2.27 1.80 15.11; H158 1.96 0.53 15.43; O159 0.38 0.41 13.50; H160 1.08 -0.31 13.56; H161 -0.25 0.44 14.25", "the saddle": "N79 1.90 1.34 11.62; Si85 1.42 2.11 13.12; N94 2.16 3.71 13.22; N99 -0.20 2.65 12.86; S157 2.92 1.60 15.29; H158 3.29 0.31 15.21; O159 0.60 0.73 14.06; H160 1.11 0.44 14.83; H161 -0.43 0.85 14.25", "the path's end": "N79 1.95 1.37 11.54; Si85 1.53 2.22 13.00; N94 2.19 3.79 13.18; N99 -0.16 2.42 12.93; S157 4.02 0.27 16.73; H158 4.29 -0.58 15.72; O159 1.98 1.33 14.30; H160 3.13 0.94 15.97; H161 1.87 0.37 14.08"}, "notes_on_the_results": {"doubts": ["The path's start lies 1.21 eV above the adsorbed complex. No path up to it was converged, so a higher saddle may lie there."]}, "run_times": ["relaxations with the learned potential PET-MAD and D3(BJ) (158 atoms): 125 s on 8 vCPUs (AMD EPYC).", "search for the step's paths with the learned potential PET-MAD and D3(BJ) (161 atoms): 6,308 s on 16 vCPUs (AMD EPYC).", "starts for a second search with the learned potential PET-MAD and D3(BJ) (161 atoms): 468 s on 8 vCPUs (AMD EPYC).", "searches for saddles and their ends with a learned potential, and not DFT (161 atoms): 77 s on one shared H100.", "single points on a second search's paths with the learned potential PET-MAD and D3(BJ) (161 atoms): 197 s on 4 vCPUs (AMD EPYC).", "search for the lowest product with the learned potential PET-MAD and D3(BJ) (161 atoms): 678 s on 16 vCPUs (AMD EPYC).", "first guesses at the step's saddles with the learned potential PET-MAD and D3(BJ) (161 atoms): 640 s on 16 vCPUs (AMD EPYC).", "relaxations with a learned potential, and not DFT (158 atoms): 25 s on one shared H100.", "checks of the proposed structures with the learned potential PET-MAD and D3(BJ) (161 atoms): 89 s on 8 vCPUs (AMD EPYC).", "single points of a molecule or a capped cluster in HSE06-D3(BJ), ωB97M-V, r²SCAN+rVV10, in a triple-zeta basis, in PySCF, 7 runs (3 to 15 atoms): 6 to 79 s each on 8 vCPUs (AMD EPYC, Intel Xeon).", "CCSD(T) of a molecule or a capped cluster in a triple-zeta basis, with MP2 in a quadruple-zeta one, in PySCF, 7 runs (3 to 15 atoms): 6 to 139 s each on 8 vCPUs (AMD EPYC, Intel Xeon)."]}